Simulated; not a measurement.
{"formula": "Fe5O3F7", "space_group": "C2", "property": "relaxed structure and formation energy", "method": {"name": "r²SCAN+U (U = 2.5 eV on Fe)", "program": "dft", "known_error": "On oxides and halides with a U in our tests, it missed measured formation enthalpies by 0.03 eV per atom and volumes by 1% on average. Its competing phases and elements may have used any of our builds. Put on one zero, their energies agreed within 0.13 meV per atom in nine of ten, but about one magnetic run in fifty ended in another state."}, "notes": ["A learned potential took the relaxation's first steps, and DFT finished it. No distortion of lower symmetry was looked for, except any that an order of spins or orbitals brings, so the crystal may be unstable against one.", "The hull is built from a list of measured and predicted phases of these elements, in the same method. Most of those were relaxed by a learned potential and then loosely by DFT, which in a few left the potential's cell as it was.", "The energies of the metals with a U, and of O₂, F₂ and Cl₂, each have a shift that is fitted to measured formation enthalpies.", "In our tests on fluorides of Cr and Co, the method favoured the metal's higher valence by about 0.2 eV per metal atom, which bears on the energy above the hull.", "A label such as Fe1 counts that element's sites, in the structure's order.", "The formation energy is relative to Fe's fitted energy, O₂'s fitted energy and F₂'s fitted energy.", "In our tests on five chlorides and bromides, the gap in r²SCAN with a U was up to 1.5 eV too narrow. We have tested no fluoride, whose gap may be several eV too narrow.", "r²SCAN+U can choose the wrong magnetic order, or give one to a crystal that really has none."], "caution": "Some of these results are doubtful; see the notes after them.", "values": {"formation_energy_eV_per_atom": -2.243, "energy_above_hull_meV_per_atom": 43, "band_gap_eV": 0.88, "gap_is_direct": true, "least_direct_gap_eV": 0.88, "density_g_per_cm3": 4.44, "volume_Å3_per_atom": 11.47, "magnetic_order": "ferrimagnetic", "kind_of_order_is_decided_in_this_method": true, "net_moment_μB_per_formula_unit": 0.0, "dimensions_of_bonding": 3, "is_polar": true, "nearest_neighbours_Å": {"Fe–O": 1.83, "Fe–F": 1.97}, "neighbours": {"Fe1 and Fe3": "2 O at 1.88 to 1.92 Å and 4 F at 1.99 to 2.12 Å [FeO₂F₄ octahedron, angles 78 to 101°]", "Fe2, Fe4 and Fe5": "2 O at 1.83 to 2.04 Å and 4 F at 1.97 to 2.18 Å [FeO₂F₄ octahedron, uneven bonds, angles 78 to 110°]", "Fe6": "1 O at 1.91 Å and 5 F (1 at 2.10, 1 at 2.11 and 3 at 2.12 Å) [FeOF₅ octahedron, angles 79 to 98°]", "O1, O2 and O3": "3 Fe at 1.83 to 2.04 Å", "F1, F2, F3, F4 and F6": "3 Fe at 1.97 to 2.13 Å", "F5 and F7": "3 Fe at 2.05 to 2.18 Å", "F8": "3 Fe (1 at 2.02, 1 at 2.10 and 1 at 2.18 Å)"}, "shortest_distances_of_other_pairs_Å": {"Fe–Fe": 3.01}, "lowest_mixture_of_other_formulas": [{"formula": "FeF2", "space_group": "P4_2/mnm", "share_of_atoms": 0.4, "formation_energy_eV_per_atom": -2.537, "structure_is_from": "the Materials Project"}, {"formula": "Fe2O3", "space_group": "R-3c", "share_of_atoms": 0.333, "formation_energy_eV_per_atom": -1.703, "structure_is_from": "the Materials Project"}, {"formula": "FeF3", "space_group": "R-3c", "share_of_atoms": 0.267, "formation_energy_eV_per_atom": -2.638, "structure_is_from": "the Materials Project"}], "energy_above_that_mixture_meV_per_atom": 43}, "structure": {"cell": {"a": 6.592, "b": 6.731, "c": 15.509, "beta": 90.25}, "sites": [["Fe", "2a", 0, 0, 0], ["Fe", "2b", 0, 0.526, 0.5], ["Fe", "4c", 0.0014, 0.0028, 0.8005], ["Fe", "4c", 0.0011, 0.976, 0.394], ["Fe", "4c", 0.0358, 0.5087, 0.6937], ["Fe", "4c", 0.0366, 0.4998, 0.1014], ["O", "4c", 0.0061, 0.6874, 0.5999], ["O", "4c", 0.173, 0.0008, 0.9007], ["O", "4c", 0.1889, 1.0003, 0.2901], ["F", "2a", 0, 0.2955, 0], ["F", "2a", 0, 0.7048, 0], ["F", "4c", 0.0048, 0.3015, 0.7941], ["F", "4c", 0.0045, 0.7014, 0.7955], ["F", "4c", 0.0073, 0.2972, 0.5993], ["F", "4c", 0.203, 0.9912, 0.501], ["F", "4c", 0.2148, 0.001, 0.0991], ["F", "4c", 0.2204, 0.9984, 0.71]], "relaxed_in": "r²SCAN+U (U = 2.5 eV on Fe)", "before_relaxation": {"source": "a calculated one from the Materials Project", "space_group": "C2", "cell": {"a": 6.702, "b": 6.867, "c": 15.682, "beta": 90.44}, "sites": [["Fe", "2a", 0, 0, 0], ["Fe", "2b", 0, 0.528, 0.5], ["Fe", "4c", 0.0032, 0.0028, 0.8008], ["Fe", "4c", 0.006, 0.9789, 0.3952], ["Fe", "4c", 0.0335, 0.5115, 0.694], ["Fe", "4c", 0.0344, 0.4989, 0.1008], ["O", "4c", 0.0049, 0.6841, 0.5995], ["O", "4c", 0.1684, 0.0003, 0.9002], ["O", "4c", 0.1896, 0.999, 0.2896], ["F", "2a", 0, 0.2943, 0], ["F", "2a", 0, 0.7046, 0], ["F", "4c", 0.0007, 0.3026, 0.795], ["F", "4c", 0.0015, 0.6991, 0.7964], ["F", "4c", 0.0073, 0.3015, 0.5989], ["F", "4c", 0.2025, 0.9945, 0.5026], ["F", "4c", 0.2124, 0.0001, 0.0982], ["F", "4c", 0.2167, 0.9986, 0.7092]]}}, "notes_on_the_results": {"notes": ["Through their 2 O and 4 F, Fe1 to Fe5 each share edges with 2 Fe, and corners with 8 Fe (Fe–O/F–Fe 120 to 143°). Through its 1 O and 5 F, Fe6 shares edges with 2 Fe, and corners with 8 Fe (Fe–O/F–Fe 125 to 133°).", "No other structure of this formula was found to lie lower.", "Occupations of the d shells' natural orbitals, out of 1 for each spin, with U = 2.5 eV on Fe: Fe1, majority 1.00 × 2, 0.99 × 3 and minority 0.27, 0.15 × 2, 0.10, 0.05; Fe2, majority 1.00 × 3, 0.99 × 2 and minority 0.24, 0.20, 0.13, 0.10, 0.09; Fe3, majority 1.00 × 2, 0.99 × 2, 0.98 and minority 0.28, 0.16, 0.14, 0.12, 0.05; Fe4, majority 1.00 × 2, 0.99 × 2, 0.98 and minority 0.97, 0.12, 0.07, 0.05, 0.04. Other sites are left out.", "The electrons with a U may settle in several states, and this is the lowest that a search found in this cell.", "The band gap is direct, at the zone-boundary point k = (0, 1, 0). Both edges of the gap belong to the spin of the negative moments. The conduction bands are as low at the zone-boundary point k = (0, 1, 0.5), to within 0.01 eV. Here k is in the reciprocal axes of the conventional cell."]}, "run_times": {"relaxation_and_ground_state": ["The learned potential PET-OMat, first guess at the structure, which DFT may not use (30 atoms): 11 s on 4 vCPUs (AMD EPYC).", "r²SCAN+U single point, 100 runs (spin-polarised): from 21 s (30 atoms, 32 k-points) to 2.0 min (30 atoms, 112 k-points) on 16 vCPUs, summing to 70 min.", "r²SCAN+U single point, 3 runs (30 atoms, light settings): from 25 s to 39 s (both of those: 16 k-points, spin-polarised) on 4 vCPUs, summing to 91 s.", "r²SCAN+U search for the lowest filling of the orbitals, 2 runs (30 atoms, 9 k-points, spin-polarised, light settings): 62 s to 9.7 min each on 4 vCPUs (AMD EPYC).", "r²SCAN+U relaxation, 6 runs (30 atoms, 50 k-points, spin-polarised): from 56 s to 2.5 min (both of those: 7 steps) on 16 vCPUs (AMD EPYC), summing to 11 min.", "r²SCAN+U single point with band energies, 2 runs (30 atoms, 120 k-points, spin-polarised): 75 s (bands at 30 k-points) and 1.7 min (bands at 112 k-points) on 16 vCPUs.", "Together these used 23 vCPU-hours."]}}